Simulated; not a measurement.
{"formula": "YAu8Zn2", "space_group": "C2/m", "property": "electric field gradients and quadrupole couplings", "method": {"name": "r²SCAN", "program": "dft", "known_error": "These runs use's own PAW data, which differ from the ground state's."}, "notes": ["The gradients are for atoms at rest. Vzz is the tensor's principal value of largest size. A coupling is the size of eQVzz/h, for the isotope's tabulated quadrupole moment Q (Stone, IAEA, INDC(NDS)-0833, 2021). A site's number counts its element's sites in the structure's order.", "Spin–orbit coupling is left out, which can move the gradients at and beside Au. In our tests it moved some heavy elements' by next to nothing, and Bi's in Bi₂Se₃ by over half."], "caution": "Some of these results are doubtful; see the notes after them.", "values": {"sites": {"Y": {"Vzz_1e21_V_per_m2": -2.15, "asymmetry": 0.21}, "Au1": {"Vzz_1e21_V_per_m2": 8.16, "asymmetry": 0.59, "Vzz_axis": "at 53° to its shortest bond (to Zn)", "isotope": "197Au", "quadrupole_coupling_size_MHz": 108, "highest_NQR_line_MHz": 57.1}, "Au2": {"Vzz_1e21_V_per_m2": 7.35, "asymmetry": 0.68, "Vzz_axis": "along its bonds to Au and Y", "isotope": "197Au", "quadrupole_coupling_size_MHz": 97.2, "highest_NQR_line_MHz": 52.2}, "Au3": {"Vzz_1e21_V_per_m2": 15.1, "asymmetry": 0.45, "Vzz_axis": "at 55° to its shortest bond (to Zn)", "isotope": "197Au", "quadrupole_coupling_size_MHz": 200, "highest_NQR_line_MHz": 103}, "Au4": {"Vzz_1e21_V_per_m2": -6.53, "asymmetry": 0.97, "Vzz_axis": "at 36° to its shortest bond (to Zn)", "isotope": "197Au", "quadrupole_coupling_size_MHz": 86.3, "highest_NQR_line_MHz": 49.5}, "Zn": {"Vzz_1e21_V_per_m2": 2.26, "asymmetry": 0.17, "isotope": "67Zn", "quadrupole_coupling_size_MHz": 6.66, "highest_NQR_line_MHz": 1.99}}}, "structure": {"cell": {"a": 14.8, "b": 4.057, "c": 6.895, "beta": 109.76}, "sites": [["Y", "2a", 0, 0, 0], ["Au", "4i", 0.1085, 0, 0.4682], ["Au", "4i", 0.1805, 0, 0.9171], ["Au", "4i", 0.3476, 0, 0.7741], ["Au", "4i", 0.4578, 0, 0.2792], ["Zn", "4i", 0.2801, 0, 0.334]], "relaxed_in": "r²SCAN", "starting_structure": "a calculated one from the Alexandria database"}, "ground_state": {"method": "r²SCAN", "program": "dft", "energy_above_hull_meV_per_atom": 22, "magnetic_order": "none"}, "notes_on_the_results": {"notes": ["By Löwdin's projections in the DFT code, Au1's d orbitals hold 9.76 electrons, and dxy + dx²−y² − (dxz + dyz)/2 − dz² is −0.02, with z along the axis of Vzz; Au2's d orbitals hold 9.73 electrons, and dxy + dx²−y² − (dxz + dyz)/2 − dz² is +0.03, with z along the axis of Vzz; Au3's d orbitals hold 9.73 electrons, and dxy + dx²−y² − (dxz + dyz)/2 − dz² is 0.00, with z along the axis of Vzz. These counts move charge from anions to cations, so they compare only between sites with like neighbours, and to about 0.03 electron. A positive imbalance makes Vzz more positive, but uneven p orbitals, which aren't counted, often outweigh it.", "The gradient at Au1, Au2, Au3 and Au4 is less sure than the known error says. Those of linear gold(I) were 11 to 38% too small, and those of square-planar gold(III) up to 1.9 mm/s off, most of all where the measured one is near zero.", "At Y and Zn, a coarser mesh of k-points may change the gradient by up to a quarter, or by 0.04 × 10²¹ V/m² where it is small.", "Where the asymmetry is near 1, Vzz's sign and axis say little."]}, "run_times": {"this_property": ["r²SCAN single point with electric field gradients (11 atoms, 1,024 k-points): 31 s on 16 vCPUs (Intel Xeon).", "r²SCAN single point with electric field gradients on a coarser k-mesh as a check (11 atoms, 480 k-points): 2.1 min on 4 vCPUs (Intel Xeon).", "r²SCAN single point (11 atoms, 480 k-points): 23 s on 16 vCPUs (AMD EPYC).", "Together these used 23 vCPU-minutes."]}}